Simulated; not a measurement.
{"formula": "Sc5Ga2Bi2", "space_group": "Cmce", "property": "magnetic ground state among collinear orders", "method": {"name": "r²SCAN", "program": "dft", "known_error": "On metals with no moment on V to Ni or in an f shell in our tests, it told rightly whether a magnet has a net moment or is an antiferromagnet in 4 of 7, gave moments to 7 of 18 that have no magnetic order, and made weak magnets' moments several times too large. Its competing phases and elements may have used any of our builds. Put on one zero, their energies agreed within 0.13 meV per atom in nine of ten, but about one magnetic run in fifty ended in another state."}, "notes": ["The moments are spins alone, and a site's is that within a sphere whose radius is about 0.4 of its atom's shortest bond.", "A label such as Sc1 counts that element's sites, in the structure's order.", "The values with spin–orbit coupling rest on a further run, with no atom moved and the spins started along c. All the others leave it out.", "The polarisation is averaged over about 0.1 eV."], "caution": "Some of these results are doubtful; see the notes after them.", "values": {"magnetic_order": "ferromagnetic", "kind_of_order_is_decided_in_this_method": false, "net_moment_μB_per_formula_unit": 0.9, "magnetisation_T": 0.051, "site_moments_μB": {"Sc1": 0.19, "Sc2": 0.09}, "spin_polarisation_at_fermi_level_percent": 28, "with_spin_orbit": {"sizes_of_spin_moments_μB": {"Sc": {"from": 0.1, "to": 0.2}}, "net_spin_moment_μB_per_formula_unit": 0.91}, "without_it_on_the_same_k_points": {"sizes_of_spin_moments_μB": {"Sc": {"from": 0.09, "to": 0.2}}, "net_spin_moment_μB_per_formula_unit": 0.91}, "list_of_orders": [{"order": "parallel spins", "energy_meV_per_magnetic_atom": 0}, {"order": "spins opposed in none of the Sc1–Sc1 pairs at 5.32 Å and all at 8.23 Å", "energy_meV_per_magnetic_atom": 0.1}, {"order": "spins opposed in half of the Sc1–Sc1 pairs at 5.32 Å and all at 8.23 Å", "energy_meV_per_magnetic_atom": 7.8}, {"order": "spins opposed in half of the Sc1–Sc1 pairs at 5.32 Å and none at 8.23 Å", "energy_meV_per_magnetic_atom": 12.9}]}, "structure": {"cell": {"a": 14.638, "b": 7.515, "c": 7.524}, "sites": [["Sc", "4a", 0, 0, 0], ["Sc", "16g", 0.1236, 0.1671, 0.3324], ["Ga", "8f", 0, 0.1288, 0.6271], ["Bi", "8d", 0.2073, 0, 0]], "relaxed_in": "r²SCAN", "starting_structure": "a calculated one from the Alexandria database"}, "ground_state": {"method": "r²SCAN", "program": "dft", "energy_above_hull_meV_per_atom": 0}, "notes_on_the_results": {"notes": ["By their coarse meshes of k-points, the list's energies can be several meV off.", "The magnetic order is undecided, since the lowest states are too close to rank with confidence. One of them has opposed spins and no net moment, and the values are for another. DFT often gives a metal weak moments that the real one lacks, so this one's may not be real.", "This is the lowest state found from eight collinear starts. The list's distances and energies, per magnetic atom, are from rougher runs with fewer k-points, on the structure relaxed from parallel spins. With the full k-points, and relaxed only where that promised a gain, the best other state lies 0.5 meV per magnetic atom higher. Most of the moment lies outside the spheres of the atoms that count as magnetic, so these energies aren't couplings between those atoms' spins. The list leaves out the state without moments, which lies at +18.4. The atoms that count as magnetic here are 1/5 of the Sc.", "It isn't a half-metal: the minority spin has a gap of 0.08 eV, but the Fermi level lies 0.06 eV above it."]}}